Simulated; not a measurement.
{"material": "amorphous Si₈₉B₁₁ at 2.267 g/cm³", "nominal_atomic_percent": {"B": 11.0, "Si": 89.0}, "how_its_cells_were_made": "Learned potentials (NEPs) cooled 6 melts of about 100 atoms (starting temperature 2300 to 2800 K) at 4.9 to 370 K/ps, at the stated density. Of several coolings of each, the amorphous one of lowest energy was annealed by the learned potential PET-MAD. The amorphous ones were 5 from NEP89 and 1 from the NEP fitted to PBEsol. VASP, in r²SCAN+rVV10 without spin, then relaxed each glass's atoms at 0 K. Springs hindered gas molecules from forming while it was hot. The density is an input. So fast a quench leaves far more dangling bonds than a real film has, and the composition may really crystallise or unmix.", "cell": "Number 5 of 6. One cell's values scatter about the glass's.", "atoms_in_the_cell": {"B": 12, "Si": 91}, "structure": {"method": "A learned potential's quench, last relaxed in r²SCAN+rVV10 by our DFT code.", "cubic_cell_side_angstrom": 12.53, "positions_angstrom": {"B": [[7.47, 0.8, 10.75], [6.43, 0.5, 8.25], [6.95, 11.86, 11.27], [8.43, 5.71, 11.36], [6.24, 10.61, 10.17], [6.64, 12.22, 9.63], [7.95, 5.27, 9.67], [3.56, 7.63, 11.65], [5.68, 1.6, 7.21], [6.64, 10.4, 11.9], [6.93, 6.22, 10.47], [2.45, 7.24, 10.46]], "Si": [[1.12, 1.55, 1.2], [9.98, 0.29, 8.53], [2.91, 0.46, 2.35], [2.15, 1.75, 6.18], [10.38, 2.77, 12.05], [10.42, 10.37, 5.31], [2.5, 10.98, 3.83], [10.65, 1.83, 5.16], [8.28, 5.23, 4.02], [11.3, 5.74, 6.85], [9.99, 0.26, 1.79], [5.64, 6.25, 7.26], [9.53, 7.28, 7.44], [1.74, 3.84, 0.55], [10.6, 5.27, 4.59], [4.28, 4.69, 8.45], [5.87, 4.44, 10.12], [1.3, 10.16, 12.41], [6.38, 1.22, 0.03], [0.53, 12.48, 12.01], [7.21, 2.85, 6.73], [1.19, 3.94, 10.75], [7.57, 3.82, 2.11], [9.94, 9.13, 8.8], [7.48, 10.09, 6.88], [4.66, 1.66, 3.49], [2.36, 5.19, 5.05], [7.02, 6.98, 12.27], [9.56, 0.79, 10.83], [4.4, 10.61, 8.92], [4.45, 0.47, 8.88], [5.22, 10.62, 0.76], [10.53, 7.15, 3.19], [3.79, 7.58, 2.18], [0.47, 5.29, 1.97], [8.3, 1.24, 5.38], [12.07, 9.04, 1.13], [10.29, 9.61, 12.25], [10.7, 11.91, 12.22], [1.87, 6.72, 3.27], [8.08, 12.33, 7.23], [4.69, 5.17, 4.41], [4.02, 4.28, 0.74], [1.02, 8.65, 10.56], [11.21, 8.34, 10.53], [11.28, 1.87, 7.45], [11.42, 2.13, 1.71], [0.79, 11.28, 7.73], [5.19, 3.76, 2.63], [3.64, 1.2, 10.92], [8.78, 8.57, 5.66], [11.0, 10.88, 7.69], [10.39, 6.3, 11.42], [0.85, 1.08, 8.09], [11.43, 6.73, 1.01], [1.56, 3.12, 4.35], [1.23, 6.09, 7.05], [7.58, 2.77, 10.5], [7.93, 1.48, 1.8], [7.96, 9.45, 2.47], [2.25, 5.61, 9.25], [1.35, 8.86, 4.3], [3.39, 9.17, 0.43], [5.23, 7.45, 4.01], [9.77, 10.82, 3.14], [3.88, 2.45, 7.69], [5.18, 9.99, 6.77], [10.84, 3.96, 8.33], [6.13, 10.87, 3.03], [7.96, 9.14, 0.14], [8.39, 4.01, 12.39], [4.24, 0.13, 0.39], [4.42, 7.91, 6.16], [11.93, 3.67, 3.48], [1.38, 1.54, 10.34], [11.44, 4.33, 10.6], [6.59, 4.81, 5.68], [8.55, 3.71, 8.57], [7.67, 7.56, 3.83], [2.19, 9.6, 8.63], [11.65, 9.19, 3.5], [1.44, 12.06, 5.61], [6.81, 0.54, 3.55], [5.0, 2.95, 11.7], [2.09, 8.25, 6.6], [4.72, 6.48, 0.32], [7.6, 9.43, 9.11], [11.71, 12.35, 5.15], [7.36, 7.1, 8.62], [4.6, 11.14, 4.87], [4.57, 0.93, 5.65]]}}, "density": {"method": "It's an input.", "g_per_cm3": 2.27}, "pressure": {"method": "The static pressure at that density, in r²SCAN+rVV10 by our DFT code.", "known_error": "It was within 1.5 GPa of VASP's in 19 films. It depends on the quench, and isn't a prediction of a deposited film's stress.", "gpa": -1.5}, "thermal_conductivity": {"method": "Calculated by the harmonic theory of Allen and Feldman, in r²SCAN+rVV10 without spin, by our plane-wave PAW DFT code. That relaxed the cell's atoms again at its volume, to 0.003 eV/Å, and found its force constants by perturbation theory, at 500 eV and the k-point (¼, ¼, ¼). They were interpolated to 4×4×4 wavevectors. The long-ranged forces of the Born charges are left out in this cell, where the filled and empty levels at that k-point, which may be a defect's, lie within 0.5 eV, and the levels there are smeared by 0.05 eV. A mode's diffusivity sums its couplings to the others by the heat flux, and we gave that sum's delta function a Gaussian's standard deviation of 1.1 meV, which is four spacings of the lower half of the modes. The modes have Bose–Einstein statistics, and the structure is frozen at every temperature. Anharmonicity, the long free paths of sound waves, any electrons' heat and a film's interfaces are left out.", "known_error": "It failed its check, and can read far too low. For 17 films of silicon nitride, silicon and carbon at room temperature, it gave a median 0.7 of the measured value, and 0.4 to 1.0 for eight in ten. It told them apart no better than one constant does. Hydrogenated silicon came out at a third of the measured value, and a bulk diamond-like carbon at under a tenth. Three carbon films read 0.8 to 1.5 at room temperature, and 0.4 to 0.9 at 100 K.", "cautions": ["Some of these results are doubtful; see the notes after them."], "at_300_k_w_per_m_k": 0.748, "along_x_y_and_z_at_300_k_w_per_m_k": [0.774, 0.752, 0.719], "by_temperature_w_per_m_k": {"100 K": 0.451, "150 K": 0.594, "200 K": 0.673, "250 K": 0.72, "300 K": 0.748, "400 K": 0.78, "500 K": 0.795, "600 K": 0.804}, "notes_on_the_results": {"cautions": ["In this cell, halving or doubling the Gaussian changes the value at 100 K by 12%."]}}, "run_times": ["r²SCAN+rVV10 relaxation, perturbation theory and Allen–Feldman sums in our DFT code (103 atoms): 1,461 s on 16 vCPUs (AMD EPYC)."]}